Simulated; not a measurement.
{"formula": "SrErCuTe3", "space_group": "Cmcm", "property": "effective masses", "method": {"name": "r²SCAN+rVV10 without spin–orbit coupling or phonons, as the bare bands' conductivity masses, averaged over each edge's carriers at 300 K", "program": "Our DFT code and BoltzTraP2 26.3.1", "known_error": "We have no test with 4f electrons in the core, and in our tests against HSE06 with spin–orbit coupling, r²SCAN's mean masses were 8% off for the electrons of 12 semiconductors and 13% off for the holes of nine, which were mostly too light."}, "notes": ["A carrier's mass is the harmonic mean over directions.", "The distance to the next band is the least at one k-point, among the states within 0.1 eV of the edge.", "Spin–orbit coupling on its heavy atoms can change the masses markedly.", "Real 4f levels, which are left out, can lie within the gap, and then take the place of a band edge.", "Coordinates of k are in the reciprocal axes of the conventional cell.", "The remaining notes are on the crystal's structure and ground state.", "Er is calculated as trivalent, with its 4f electrons held in the core, so their moment and levels are left out. Its PAW file is pslibrary's, regenerated with an added f projector that was set by agreement with VASP.", "r²SCAN+rVV10 puts Cu's and Ag's filled d levels too high, so such a compound's gap is typically 0.6 to 1.1 eV too narrow, and can close.", "With spin–orbit coupling a gap in r²SCAN+rVV10 is usually too narrow, so it needn't be nearer the real one than the gap without.", "The ground state's values with spin–orbit coupling are our DFT code's without it, plus the changes that VASP finds in r²SCAN, since our DFT code can't add it with our PAW files that hold 4f electrons in the core."], "caution": "The crystal's structure or ground state is in some doubt; see the notes after the results.", "structure": {"cell": {"a": 4.303, "b": 14.402, "c": 11.202}, "sites": [["Sr", "4c", 0, 0.2455, 0.25], ["Er", "4a", 0, 0, 0], ["Cu", "4c", 0, 0.5298, 0.25], ["Te", "4c", 0, 0.9218, 0.25], ["Te", "8f", 0, 0.3597, 0.5636]], "relaxed_in": "r²SCAN+rVV10", "starting_structure": "a calculated one, made by putting other elements into a structure from the Materials Project or the Crystallography Open Database and relaxing it with the learned potential PET-OMat"}, "values": {"electron_mass_mₑ": 0.51, "electron_masses_by_direction_mₑ": {"along a": 0.27, "along b": 0.9, "along c": 0.92}, "electron_density_of_states_mass_mₑ": 0.62, "effective_density_of_conduction_states_at_300_K_per_cm3": 1.2e+19, "conduction_bottom_at": "zone-boundary point k = (0, 1, 0)", "distance_to_the_next_conduction_band_eV": 0.32, "hole_mass_mₑ": 0.54, "hole_masses_by_direction_mₑ": {"along a": 0.37, "along c": 0.52, "along b": 1.1}, "hole_density_of_states_mass_mₑ": 0.73, "effective_density_of_valence_states_at_300_K_per_cm3": 1.6e+19, "valence_top_at": "Γ", "distance_to_the_next_valence_band_eV": 0.0}, "ground_state": {"method": "r²SCAN+rVV10", "program": "our DFT code", "energy_above_hull_meV_per_atom": 0, "magnetic_order_without_4f_moments": "none"}, "notes_on_the_results": {"notes": ["The remaining notes are on the crystal's structure and ground state.", "The ground state's band edges weren't searched for again with spin–orbit coupling, so its gap with that may be too wide."]}, "run_times": {"this_property": ["Our DFT code, r²SCAN+rVV10 single point with band energies, 6 runs (12 atoms, 80 k-points): from 12 s (bands at 42 k-points) to 36 s (bands at 320 k-points) on 16 vCPUs (Intel Xeon), summing to 2.4 min.", "BoltzTraP2, band interpolation and Boltzmann transport (12 atoms, 6 bands, 608 irreducible k-points): 16 s on 4 vCPUs (AMD EPYC).", "Together these used 39 vCPU-minutes."]}}